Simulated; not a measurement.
{"series": "A free film of a compound in the phase polar orthorhombic (Pca2₁) with (010) faces, 6 layers of cations thick, in a 2×1 cell, at its crystal's own lattice, bare, doped with 1 × (2 N for O and 1 O vacancy) in the cell", "what_changes": "the compound", "about": "These values are gathered from the members' own records, and the series may have further members that aren't given here. A pair of members is compared in the methods that have both. The methods disagree on it if two put it in opposite orders, each by more than any stated margin, and it's otherwise too close to tell if one is within that margin. Signs are counted likewise. A percentage is null where the mean size is within the margin. Agreement between methods doesn't show that they're right.", "quantities": [{"quantity": "the segregation energy from the middle to the top layer, in eV for each atom of the first-named dopant", "methods_and_checks": ["Single points, in VASP unless another code is named, on r²SCAN+rVV10 structures that the learned potential PET-MAD searched, at 0 K with static nuclei. One-shot HSE06 is HSE06's energy and levels on r²SCAN+rVV10's orbitals, without self-consistency. Each member is in the lowest form that was found to keep its phase and its dopants' depth, and their sites in those needn't be alike. r²SCAN+rVV10's segregation energies, against 4 estimated from annealed surfaces (Y in ZrO2 and Al2O3, Ca in MgO and Mg in Al2O3): 143% off on average (our mark is 50%), and 3 are too large in size; 4 of 4 have the right sign. This missed our marks. Their trends across dopants, and the solution energies, are unchecked. A search with twice the effort, from another seed, found a lower form, by over 0.05 eV a cell, in 3 of 35 of the dopants' depths that keep their phase. The largest gain was 1.05 eV a cell, or 70% of their mean solution energy."], "members": [{"member": "HfO2", "note": "Its record lists doubts. With the dopants in the middle, the bonds of a face's layer change by 0.34 Å, though the film passes our mark, so the values that count from it include that rearrangement.", "r²SCAN+rVV10": -0.156, "r²SCAN": -0.122, "PBEsol": -0.094, "LDA": -0.128, "one-shot HSE06": -0.113}, {"member": "ZrO2", "note": "Its record lists doubts. With the dopants in the middle, the bonds of a face's layer change by 0.32 Å, though the film passes our mark, so the values that count from it include that rearrangement.", "r²SCAN+rVV10": -0.097, "r²SCAN": -0.058, "PBEsol": -0.057, "LDA": -0.125, "one-shot HSE06": -0.041}, {"member": "Hf0.5Zr0.5O2", "note": "Its record lists doubts. With the dopants in the middle, the bonds of a face's layer change by 0.31 Å, though the film passes our mark, so the values that count from it include that rearrangement.", "r²SCAN+rVV10": -0.154, "r²SCAN": -0.112, "PBEsol": -0.111, "LDA": -0.19, "one-shot HSE06": -0.09}], "agreement": {"margin": 0.03, "all methods": {"on_each_member's_sign": {"agree": 3, "disagree": 0}, "on_each_pair's_order": {"agree": 1, "disagree": 0, "too_close_to_tell": 2}}, "r²SCAN against r²SCAN+rVV10": {"on_each_member's_sign": {"agree": 3, "disagree": 0}, "on_each_pair's_order": {"agree": 2, "disagree": 0, "too_close_to_tell": 1}, "mean_difference": 0.0383, "mean_absolute_difference_as_percent_of_the_mean_size": 28.3, "mean_absolute_difference_in_changes_between_members_as_percent_of_their_mean_size": 13.6}, "PBEsol against r²SCAN+rVV10": {"on_each_member's_sign": {"agree": 3, "disagree": 0}, "on_each_pair's_order": {"agree": 2, "disagree": 0, "too_close_to_tell": 1}, "mean_difference": 0.0483, "mean_absolute_difference_as_percent_of_the_mean_size": 35.6, "mean_absolute_difference_in_changes_between_members_as_percent_of_their_mean_size": 37.3}, "LDA against r²SCAN+rVV10": {"on_each_member's_sign": {"agree": 3, "disagree": 0}, "on_each_pair's_order": {"agree": 1, "disagree": 0, "too_close_to_tell": 2}, "mean_difference": -0.012, "mean_absolute_difference_as_percent_of_the_mean_size": 22.6, "mean_absolute_difference_in_changes_between_members_as_percent_of_their_mean_size": 108.5}, "one-shot HSE06 against r²SCAN+rVV10": {"on_each_member's_sign": {"agree": 3, "disagree": 0}, "on_each_pair's_order": {"agree": 2, "disagree": 0, "too_close_to_tell": 1}, "mean_difference": 0.0543, "mean_absolute_difference_as_percent_of_the_mean_size": 40.0, "mean_absolute_difference_in_changes_between_members_as_percent_of_their_mean_size": 35.6}}}, {"quantity": "the segregation energy from the middle to the second layer, in eV for each atom of the first-named dopant", "methods_and_checks": ["Single points, in VASP unless another code is named, on r²SCAN+rVV10 structures that the learned potential PET-MAD searched, at 0 K with static nuclei. One-shot HSE06 is HSE06's energy and levels on r²SCAN+rVV10's orbitals, without self-consistency. Each member is in the lowest form that was found to keep its phase and its dopants' depth, and their sites in those needn't be alike. r²SCAN+rVV10's segregation energies, against 4 estimated from annealed surfaces (Y in ZrO2 and Al2O3, Ca in MgO and Mg in Al2O3): 143% off on average (our mark is 50%), and 3 are too large in size; 4 of 4 have the right sign. This missed our marks. Their trends across dopants, and the solution energies, are unchecked. A search with twice the effort, from another seed, found a lower form, by over 0.05 eV a cell, in 3 of 35 of the dopants' depths that keep their phase. The largest gain was 1.05 eV a cell, or 70% of their mean solution energy."], "members": [{"member": "HfO2", "note": "Its record lists doubts. With the dopants in the middle, the bonds of a face's layer change by 0.34 Å, though the film passes our mark, so the values that count from it include that rearrangement.", "r²SCAN+rVV10": -0.139, "r²SCAN": -0.127, "PBEsol": -0.083, "LDA": -0.068, "one-shot HSE06": -0.106}, {"member": "ZrO2", "note": "Its record lists doubts. With the dopants in the middle, the bonds of a face's layer change by 0.32 Å, though the film passes our mark, so the values that count from it include that rearrangement.", "r²SCAN+rVV10": -0.107, "r²SCAN": -0.076, "PBEsol": -0.042, "LDA": -0.071, "one-shot HSE06": -0.023}, {"member": "Hf0.5Zr0.5O2", "note": "Its record lists doubts. With the dopants in the middle, the bonds of a face's layer change by 0.31 Å, though the film passes our mark, so the values that count from it include that rearrangement.", "r²SCAN+rVV10": -0.142, "r²SCAN": -0.116, "PBEsol": -0.109, "LDA": -0.122, "one-shot HSE06": -0.087}], "agreement": {"margin": 0.03, "all methods": {"on_each_member's_sign": {"agree": 2, "disagree": 0, "too_close_to_tell": 1}, "on_each_pair's_order": {"agree": 1, "disagree": 0, "too_close_to_tell": 2}}, "r²SCAN against r²SCAN+rVV10": {"on_each_member's_sign": {"agree": 3, "disagree": 0}, "on_each_pair's_order": {"agree": 2, "disagree": 0, "too_close_to_tell": 1}, "mean_difference": 0.023, "mean_absolute_difference_as_percent_of_the_mean_size": 17.8, "mean_absolute_difference_in_changes_between_members_as_percent_of_their_mean_size": null}, "PBEsol against r²SCAN+rVV10": {"on_each_member's_sign": {"agree": 3, "disagree": 0}, "on_each_pair's_order": {"agree": 2, "disagree": 0, "too_close_to_tell": 1}, "mean_difference": 0.0513, "mean_absolute_difference_as_percent_of_the_mean_size": 39.7, "mean_absolute_difference_in_changes_between_members_as_percent_of_their_mean_size": null}, "LDA against r²SCAN+rVV10": {"on_each_member's_sign": {"agree": 3, "disagree": 0}, "on_each_pair's_order": {"agree": 1, "disagree": 0, "too_close_to_tell": 2}, "mean_difference": 0.0423, "mean_absolute_difference_as_percent_of_the_mean_size": 32.7, "mean_absolute_difference_in_changes_between_members_as_percent_of_their_mean_size": null}, "one-shot HSE06 against r²SCAN+rVV10": {"on_each_member's_sign": {"agree": 2, "disagree": 0, "too_close_to_tell": 1}, "on_each_pair's_order": {"agree": 2, "disagree": 0, "too_close_to_tell": 1}, "mean_difference": 0.0573, "mean_absolute_difference_as_percent_of_the_mean_size": 44.3, "mean_absolute_difference_in_changes_between_members_as_percent_of_their_mean_size": null}}}, {"quantity": "the segregation energy from the second to the top layer, in eV for each atom of the first-named dopant", "methods_and_checks": ["Single points, in VASP unless another code is named, on r²SCAN+rVV10 structures that the learned potential PET-MAD searched, at 0 K with static nuclei. One-shot HSE06 is HSE06's energy and levels on r²SCAN+rVV10's orbitals, without self-consistency. Each member is in the lowest form that was found to keep its phase and its dopants' depth, and their sites in those needn't be alike. r²SCAN+rVV10's segregation energies, against 4 estimated from annealed surfaces (Y in ZrO2 and Al2O3, Ca in MgO and Mg in Al2O3): 143% off on average (our mark is 50%), and 3 are too large in size; 4 of 4 have the right sign. This missed our marks. Their trends across dopants, and the solution energies, are unchecked. A search with twice the effort, from another seed, found a lower form, by over 0.05 eV a cell, in 3 of 35 of the dopants' depths that keep their phase. The largest gain was 1.05 eV a cell, or 70% of their mean solution energy."], "members": [{"member": "HfO2", "note": "Its record lists doubts. With the dopants in the middle, the bonds of a face's layer change by 0.34 Å, though the film passes our mark, so the values that count from it include that rearrangement.", "r²SCAN+rVV10": -0.017, "r²SCAN": 0.004, "PBEsol": -0.012, "LDA": -0.06, "one-shot HSE06": -0.008}, {"member": "ZrO2", "note": "Its record lists doubts. With the dopants in the middle, the bonds of a face's layer change by 0.32 Å, though the film passes our mark, so the values that count from it include that rearrangement.", "r²SCAN+rVV10": 0.01, "r²SCAN": 0.019, "PBEsol": -0.014, "LDA": -0.054, "one-shot HSE06": -0.018}, {"member": "Hf0.5Zr0.5O2", "note": "Its record lists doubts. With the dopants in the middle, the bonds of a face's layer change by 0.31 Å, though the film passes our mark, so the values that count from it include that rearrangement.", "r²SCAN+rVV10": -0.012, "r²SCAN": 0.004, "PBEsol": -0.002, "LDA": -0.068, "one-shot HSE06": -0.003}], "agreement": {"margin": 0.03, "all methods": {"on_each_member's_sign": {"agree": 0, "disagree": 0, "too_close_to_tell": 3}, "on_each_pair's_order": {"agree": 0, "disagree": 0, "too_close_to_tell": 3}}, "r²SCAN against r²SCAN+rVV10": {"on_each_member's_sign": {"agree": 0, "disagree": 0, "too_close_to_tell": 3}, "on_each_pair's_order": {"agree": 0, "disagree": 0, "too_close_to_tell": 3}, "mean_difference": 0.0153, "mean_absolute_difference_as_percent_of_the_mean_size": null, "mean_absolute_difference_in_changes_between_members_as_percent_of_their_mean_size": null}, "PBEsol against r²SCAN+rVV10": {"on_each_member's_sign": {"agree": 0, "disagree": 0, "too_close_to_tell": 3}, "on_each_pair's_order": {"agree": 0, "disagree": 0, "too_close_to_tell": 3}, "mean_difference": -0.003, "mean_absolute_difference_as_percent_of_the_mean_size": null, "mean_absolute_difference_in_changes_between_members_as_percent_of_their_mean_size": null}, "LDA against r²SCAN+rVV10": {"on_each_member's_sign": {"agree": 0, "disagree": 0, "too_close_to_tell": 3}, "on_each_pair's_order": {"agree": 0, "disagree": 0, "too_close_to_tell": 3}, "mean_difference": -0.0543, "mean_absolute_difference_as_percent_of_the_mean_size": null, "mean_absolute_difference_in_changes_between_members_as_percent_of_their_mean_size": null}, "one-shot HSE06 against r²SCAN+rVV10": {"on_each_member's_sign": {"agree": 0, "disagree": 0, "too_close_to_tell": 3}, "on_each_pair's_order": {"agree": 0, "disagree": 0, "too_close_to_tell": 3}, "mean_difference": -0.00333, "mean_absolute_difference_as_percent_of_the_mean_size": null, "mean_absolute_difference_in_changes_between_members_as_percent_of_their_mean_size": null}}}, {"quantity": "the solution energy in the middle, against free NH3 and H2O at 0 K, in eV for each atom of the first-named dopant", "methods_and_checks": ["Single points, in VASP unless another code is named, on r²SCAN+rVV10 structures that the learned potential PET-MAD searched, at 0 K with static nuclei. One-shot HSE06 is HSE06's energy and levels on r²SCAN+rVV10's orbitals, without self-consistency. Each member is in the lowest form that was found to keep its phase and its dopants' depth, and their sites in those needn't be alike. r²SCAN+rVV10's segregation energies, against 4 estimated from annealed surfaces (Y in ZrO2 and Al2O3, Ca in MgO and Mg in Al2O3): 143% off on average (our mark is 50%), and 3 are too large in size; 4 of 4 have the right sign. This missed our marks. Their trends across dopants, and the solution energies, are unchecked. A search with twice the effort, from another seed, found a lower form, by over 0.05 eV a cell, in 3 of 35 of the dopants' depths that keep their phase. The largest gain was 1.05 eV a cell, or 70% of their mean solution energy."], "members": [{"member": "HfO2", "note": "Its record lists doubts. With the dopants in the middle, the bonds of a face's layer change by 0.34 Å, though the film passes our mark, so the values that count from it include that rearrangement.", "r²SCAN+rVV10": 2.872, "r²SCAN": 2.8, "PBEsol": 2.498, "LDA": 2.75, "one-shot HSE06": 2.568}, {"member": "ZrO2", "note": "Its record lists doubts. With the dopants in the middle, the bonds of a face's layer change by 0.32 Å, though the film passes our mark, so the values that count from it include that rearrangement.", "r²SCAN+rVV10": 2.704, "r²SCAN": 2.635, "PBEsol": 2.371, "LDA": 2.626, "one-shot HSE06": 2.441}, {"member": "Hf0.5Zr0.5O2", "note": "Its record lists doubts. With the dopants in the middle, the bonds of a face's layer change by 0.31 Å, though the film passes our mark, so the values that count from it include that rearrangement.", "r²SCAN+rVV10": 2.836, "r²SCAN": 2.763, "PBEsol": 2.484, "LDA": 2.742, "one-shot HSE06": 2.542}], "agreement": {"margin": 0.03, "all methods": {"on_each_member's_sign": {"agree": 3, "disagree": 0}, "on_each_pair's_order": {"agree": 2, "disagree": 0, "too_close_to_tell": 1}}, "r²SCAN against r²SCAN+rVV10": {"on_each_member's_sign": {"agree": 3, "disagree": 0}, "on_each_pair's_order": {"agree": 3, "disagree": 0}, "mean_difference": -0.0713, "mean_absolute_difference_as_percent_of_the_mean_size": 2.5, "mean_absolute_difference_in_changes_between_members_as_percent_of_their_mean_size": 2.4}, "PBEsol against r²SCAN+rVV10": {"on_each_member's_sign": {"agree": 3, "disagree": 0}, "on_each_pair's_order": {"agree": 2, "disagree": 0, "too_close_to_tell": 1}, "mean_difference": -0.353, "mean_absolute_difference_as_percent_of_the_mean_size": 12.6, "mean_absolute_difference_in_changes_between_members_as_percent_of_their_mean_size": 24.4}, "LDA against r²SCAN+rVV10": {"on_each_member's_sign": {"agree": 3, "disagree": 0}, "on_each_pair's_order": {"agree": 2, "disagree": 0, "too_close_to_tell": 1}, "mean_difference": -0.098, "mean_absolute_difference_as_percent_of_the_mean_size": 3.5, "mean_absolute_difference_in_changes_between_members_as_percent_of_their_mean_size": 26.2}, "one-shot HSE06 against r²SCAN+rVV10": {"on_each_member's_sign": {"agree": 3, "disagree": 0}, "on_each_pair's_order": {"agree": 2, "disagree": 0, "too_close_to_tell": 1}, "mean_difference": -0.287, "mean_absolute_difference_as_percent_of_the_mean_size": 10.2, "mean_absolute_difference_in_changes_between_members_as_percent_of_their_mean_size": 24.4}}}, {"quantity": "the solution energy in the top layer, against free NH3 and H2O at 0 K, in eV for each atom of the first-named dopant", "methods_and_checks": ["Single points, in VASP unless another code is named, on r²SCAN+rVV10 structures that the learned potential PET-MAD searched, at 0 K with static nuclei. One-shot HSE06 is HSE06's energy and levels on r²SCAN+rVV10's orbitals, without self-consistency. Each member is in the lowest form that was found to keep its phase and its dopants' depth, and their sites in those needn't be alike. r²SCAN+rVV10's segregation energies, against 4 estimated from annealed surfaces (Y in ZrO2 and Al2O3, Ca in MgO and Mg in Al2O3): 143% off on average (our mark is 50%), and 3 are too large in size; 4 of 4 have the right sign. This missed our marks. Their trends across dopants, and the solution energies, are unchecked. A search with twice the effort, from another seed, found a lower form, by over 0.05 eV a cell, in 3 of 35 of the dopants' depths that keep their phase. The largest gain was 1.05 eV a cell, or 70% of their mean solution energy."], "members": [{"member": "HfO2", "note": "Its record lists doubts. With the dopants in the middle, the bonds of a face's layer change by 0.34 Å, though the film passes our mark, so the values that count from it include that rearrangement.", "r²SCAN+rVV10": 2.716, "r²SCAN": 2.678, "PBEsol": 2.403, "LDA": 2.622, "one-shot HSE06": 2.455}, {"member": "ZrO2", "note": "Its record lists doubts. With the dopants in the middle, the bonds of a face's layer change by 0.32 Å, though the film passes our mark, so the values that count from it include that rearrangement.", "r²SCAN+rVV10": 2.607, "r²SCAN": 2.578, "PBEsol": 2.314, "LDA": 2.501, "one-shot HSE06": 2.4}, {"member": "Hf0.5Zr0.5O2", "note": "Its record lists doubts. With the dopants in the middle, the bonds of a face's layer change by 0.31 Å, though the film passes our mark, so the values that count from it include that rearrangement.", "r²SCAN+rVV10": 2.682, "r²SCAN": 2.651, "PBEsol": 2.373, "LDA": 2.553, "one-shot HSE06": 2.453}], "agreement": {"margin": 0.03, "all methods": {"on_each_member's_sign": {"agree": 3, "disagree": 0}, "on_each_pair's_order": {"agree": 2, "disagree": 0, "too_close_to_tell": 1}}, "r²SCAN against r²SCAN+rVV10": {"on_each_member's_sign": {"agree": 3, "disagree": 0}, "on_each_pair's_order": {"agree": 2, "disagree": 0, "too_close_to_tell": 1}, "mean_difference": -0.0327, "mean_absolute_difference_as_percent_of_the_mean_size": 1.2, "mean_absolute_difference_in_changes_between_members_as_percent_of_their_mean_size": 8.3}, "PBEsol against r²SCAN+rVV10": {"on_each_member's_sign": {"agree": 3, "disagree": 0}, "on_each_pair's_order": {"agree": 2, "disagree": 0, "too_close_to_tell": 1}, "mean_difference": -0.305, "mean_absolute_difference_as_percent_of_the_mean_size": 11.4, "mean_absolute_difference_in_changes_between_members_as_percent_of_their_mean_size": 18.3}, "LDA against r²SCAN+rVV10": {"on_each_member's_sign": {"agree": 3, "disagree": 0}, "on_each_pair's_order": {"agree": 3, "disagree": 0}, "mean_difference": -0.11, "mean_absolute_difference_as_percent_of_the_mean_size": 4.1, "mean_absolute_difference_in_changes_between_members_as_percent_of_their_mean_size": 32.1}, "one-shot HSE06 against r²SCAN+rVV10": {"on_each_member's_sign": {"agree": 3, "disagree": 0}, "on_each_pair's_order": {"agree": 2, "disagree": 0, "too_close_to_tell": 1}, "mean_difference": -0.232, "mean_absolute_difference_as_percent_of_the_mean_size": 8.7, "mean_absolute_difference_in_changes_between_members_as_percent_of_their_mean_size": 49.5}}}, {"quantity": "the change in the top's vacuum level over the bottom's, with the dopants in the top layer, in eV", "methods_and_checks": ["Single points, in VASP unless another code is named, on r²SCAN+rVV10 structures that the learned potential PET-MAD searched, at 0 K with static nuclei. One-shot HSE06 is HSE06's energy and levels on r²SCAN+rVV10's orbitals, without self-consistency. Each member is in the lowest form that was found to keep its phase and its dopants' depth, and their sites in those needn't be alike. It hasn't been checked against measurements. A search with twice the effort, from another seed, found a lower form, by over 0.05 eV a cell, in 3 of 35 of the dopants' depths that keep their phase. The largest gain was 1.05 eV a cell, or 70% of their mean solution energy. A doped film often has several nearly tied forms, and which is lowest can change the vacuum's step by 1 eV, or as much as its whole size."], "members": [{"member": "HfO2", "note": "Its record lists doubts. With the dopants in the middle, the bonds of a face's layer change by 0.34 Å, though the film passes our mark, so the values that count from it include that rearrangement.", "r²SCAN+rVV10": -0.33, "r²SCAN": -0.33, "PBEsol": -0.31, "LDA": -0.31}, {"member": "ZrO2", "note": "Its record lists doubts. With the dopants in the middle, the bonds of a face's layer change by 0.32 Å, though the film passes our mark, so the values that count from it include that rearrangement.", "r²SCAN+rVV10": -1.05, "r²SCAN": -1.06, "PBEsol": -0.97, "LDA": -0.97}, {"member": "Hf0.5Zr0.5O2", "note": "Its record lists doubts. With the dopants in the middle, the bonds of a face's layer change by 0.31 Å, though the film passes our mark, so the values that count from it include that rearrangement.", "r²SCAN+rVV10": -1.03, "r²SCAN": -1.04, "PBEsol": -0.94, "LDA": -0.94}], "agreement": {"margin": 0.05, "all methods": {"on_each_member's_sign": {"agree": 3, "disagree": 0}, "on_each_pair's_order": {"agree": 2, "disagree": 0, "too_close_to_tell": 1}}, "r²SCAN against r²SCAN+rVV10": {"on_each_member's_sign": {"agree": 3, "disagree": 0}, "on_each_pair's_order": {"agree": 2, "disagree": 0, "too_close_to_tell": 1}, "mean_difference": -0.00667, "mean_absolute_difference_as_percent_of_the_mean_size": 0.8, "mean_absolute_difference_in_changes_between_members_as_percent_of_their_mean_size": 1.4}, "PBEsol against r²SCAN+rVV10": {"on_each_member's_sign": {"agree": 3, "disagree": 0}, "on_each_pair's_order": {"agree": 2, "disagree": 0, "too_close_to_tell": 1}, "mean_difference": 0.0633, "mean_absolute_difference_as_percent_of_the_mean_size": 7.9, "mean_absolute_difference_in_changes_between_members_as_percent_of_their_mean_size": 9.7}, "LDA against r²SCAN+rVV10": {"on_each_member's_sign": {"agree": 3, "disagree": 0}, "on_each_pair's_order": {"agree": 2, "disagree": 0, "too_close_to_tell": 1}, "mean_difference": 0.0633, "mean_absolute_difference_as_percent_of_the_mean_size": 7.9, "mean_absolute_difference_in_changes_between_members_as_percent_of_their_mean_size": 9.7}}}]}